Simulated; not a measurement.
{"formula": "Gd2Co7B3", "space_group": "P6/mmm", "property": "Mössbauer parameters", "of": {"nucleus": "155Gd"}, "method": {"name": "r²SCAN", "program": "dft", "known_error": "In our tests its isomer shifts missed 17 measured ones by 0.02 mm/s on average, of a range of 0.7."}, "notes": ["The parameters are for atoms at rest. Velocities are for the γ ray of 86.5 keV. The coupling is eQVzz, for the ground level's tabulated quadrupole moment Q of +1270 mb (Stone, IAEA, INDC(NDS)-0833, 2021). A site's number counts its element's sites in the structure's order.", "The isomer shift is against a source in SmPd₃, from the density at the nucleus by a straight line that is fitted to the measured shifts of 17 sites. Thirteen of those sites are in closely related silicides, and none is in an oxide. In our tests on three metals, Vzz was 0.4 to 1.6 times the measured one.", "Spin–orbit coupling is left out, which can move the gradients at and beside Gd. In our tests it moved some heavy elements' by next to nothing, and Bi's in Bi₂Se₃ by over half.", "The gradients are those of the magnetic state, whose order, uneven filling of the orbitals or slight distortion can give a site a gradient or an asymmetry that the structure's symmetry forbids.", "The remaining notes are on the crystal's structure and ground state.", "r²SCAN puts the magnetic metals Cr, Fe and Co too low in energy beside many of their compounds, so one that has been made can seem unstable, most of all where that element is among its competing phases.", "r²SCAN can give a metal moments that are too large, or that the real one lacks, and can choose the wrong order."], "caution": "The crystal's structure or ground state is in some doubt; see the notes after the results.", "structure": {"cell": {"a": 5.061, "c": 12.584}, "sites": [["Gd", "1a", 0, 0, 0], ["Gd", "1b", 0, 0, 0.5], ["Gd", "2e", 0, 0, 0.2639], ["Co", "2c", "1/3", "2/3", 0], ["Co", "6i", 0.5, 0, 0.1538], ["Co", "6i", 0.5, 0, 0.3854], ["B", "2d", "1/3", "2/3", 0.5], ["B", "4h", "1/3", "2/3", 0.2714]], "relaxed_in": "r²SCAN", "starting_structure": "a calculated one from the Open Quantum Materials Database"}, "values": {"sites": {"Gd1": {"isomer_shift_mm_per_s": 0.2, "quadrupole_coupling_mm_per_s": 4.98, "Vzz_1e21_V_per_m2": 11.3, "asymmetry": 0, "Vzz_axis": "along c"}, "Gd2": {"isomer_shift_mm_per_s": 0.21, "quadrupole_coupling_mm_per_s": 17.8, "Vzz_1e21_V_per_m2": 40.4, "asymmetry": 0, "Vzz_axis": "along c (towards a neighbouring Gd)"}, "Gd3": {"isomer_shift_mm_per_s": 0.21, "quadrupole_coupling_mm_per_s": 11.76, "Vzz_1e21_V_per_m2": 26.7, "asymmetry": 0, "Vzz_axis": "along c (towards a neighbouring Gd)"}}, "mean_isomer_shift_mm_per_s": 0.2}, "ground_state": {"method": "r²SCAN", "program": "dft", "energy_above_hull_meV_per_atom": 38, "magnetic_order": "ferrimagnetic", "kind_of_order_is_decided_in_this_method": false}, "notes_on_the_results": {"notes": ["No hyperfine field is given, since in our tests at Eu and Gd its contact part was 3 to 8 times the whole measured field.", "The remaining notes are on the crystal's structure and ground state.", "The magnetic order is undecided, since the lowest states are too close to rank with confidence."]}, "run_times": {"this_property": ["r²SCAN single point with electric field gradients, 2 runs (24 atoms, spin-polarised): 71 s (400 k-points) and 1.7 min (845 k-points) on 16 vCPUs (AMD EPYC)."]}}